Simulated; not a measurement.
{"formula": "ZnInGaO4", "space_group": "R3m", "property": "a dopant's or impurity's charge states, levels and formation energy", "of": {"defect": "Ti on In's site"}, "series": ["Guests on In's site in ZnInGaO4 (R3m)", "Ti on In's site in different crystals"], "results": {"r²SCAN": {"method": {"name": "r²SCAN supercell at one k-point, searched from several starting structures in PBEsol, corrected for its size, and set against HSE06's band edges, with the energies of the states that are stable or nearly so from a larger supercell of 175 atoms", "program": "VASP 6.6.1 for the supercells and the alignment of the band edges, and our DFT code for the host's permittivities, gap in HSE06 and competing phases, with our own scripts for the search, the relaxations and the size correction", "known_error": "As it's run here, against 45 measured levels of 3d metals on a site (19 in Si or Ge), this method was 0.21 eV off on average, or 17% of the gap (101% at worst), and mostly too high, where guessing mid-gap is 24% off. Any that it didn't find in the gap (8) count as at its edge. That missed our pass mark, since it often mistook the change from one guest to another. As it's run here, 30 levels of 3d metals were 0.19 eV from measured ones on average, or 22% of their mean depth, and mostly too high. Any that it didn't find in the gap (1) count as at its edge. The tests of the method as it's run here weren't blind: the calculation, and our rules for which values count, were refined after results on those cases had been seen, though nothing was fitted to them. With earlier builds and no larger supercell, a blind test passed our mark on 28 levels of Ti to Cu, nearly all in tetrahedral semiconductors, whose depths were 0.18 eV from measured ones on average (21% of the mean depth), though both in gaps of over 3.5 eV were 0.8 eV too high. Formation energies were checked only for 8 interstitial 3d metals in Si, and were 0.43 eV (16%) from measured ones on average, and mostly too low.", "formation_energies": "They are VASP's, all lowered by 0.03 eV, which is our DFT code's difference from it on single points at a charge of +1, each with its own elements. That is because VASP's PAW files here are lighter."}, "values": {"host_band_gap_in_HSE06_eV": 3.03, "stable_charges": [1, 0], "further_charges_may_be_stable": true, "transition_levels": [{"charges": "+1/0", "rests_on": "the carrier's orbital in the distorted cell without it, which avoids self-interaction", "above_valence_band_eV": 2.82, "below_conduction_band_eV": 0.2, "kind": "electron localised at the defect"}], "formation_energy_with_fermi_level_at_valence_band_top_eV": {"+1": -2.22, "0": 0.6}, "formation_energy_with_fermi_level_in_mid_gap_eV": -0.71, "growth_for_these_energies": {"favours_the_defect": "most", "chemical_potentials_from_elements_at_0_K_eV": {"Ti": -3.92, "In": -0.02}, "in_equilibrium_with": ["the phases into which the crystal would decompose, in its place", "solid InO from Alexandria", "solid ZnO from the Materials Project", "solid In₂O₃ from the Materials Project", "solid Zn₂Ti₃O₈ from the Materials Project"]}, "unpaired_electrons": {"+1": 0, "0": 1}, "capture_of_a_carrier": {"charge_before": 0, "captures": "hole", "zero_phonon_line_eV": 2.82, "relaxation_energy_eV": 0.75, "mean_phonon_energy_meV": 64, "huang_rhys_factor": 11.7, "classical_barrier_to_nonradiative_capture_eV": 1.42, "emission_peak_if_radiative_eV": 2.07, "emission_width_at_300_K_eV": 0.56}}, "bader_charges": {"method": "Bader's partition of r²SCAN's density in our DFT code, on VASP's structures and spins, in units of e. They are usually much smaller than formal charges.", "by_the_cell's_charge": {"+1": {"guest": 2.39, "atom_that_it_replaces": 1.96, "nearest_neighbours": [{"element": "O", "count": 6, "mean_charge": -1.29, "in_the_perfect_crystal": -1.31}]}}}, "second_code": {"method": "Our DFT code repeated the stable states in r²SCAN as single points on VASP's structures and spins, with its own PAW files and its own energies of the elements. It then searched each for a lower electronic state, with the spin free and the atoms held. The structures, the band edges, any change in a larger supercell and any hydrogen-like estimate are taken from the first calculation, so those aren't checked. For a localised carrier only the closed shell at its structure was repeated, since its energy is taken from that.", "levels_above_valence_band": {"(+1/0)": {"VASP_eV": 2.82, "dft_eV": 2.86, "difference_as_percent_of_the_gap": 1.1}}, "formation_energy_from_the_elements_in_mid_gap": {"VASP_eV": -4.58, "dft_eV": -4.61, "difference_as_percent": -0.6}, "search_by_charge": {"+1": "It found no state more than 0.05 eV lower."}}}, "HSE06": {"method": {"name": "HSE06 supercell at one k-point, with the atoms relaxed from where r²SCAN left them after a search in PBEsol, and corrected for its size, with r²SCAN's changes of energy in a larger supercell of 175 atoms", "program": "Our DFT code, after the semilocal runs in VASP 6.6.1, with our own scripts for the search, the relaxations and the size correction", "known_error": "As it's run here, against 45 measured levels of 3d metals on a site (19 in Si or Ge), this method was 0.18 eV off on average, or 16% of the gap (101% at worst), where guessing mid-gap is 24% off. Any that it didn't find in the gap (7) count as at its edge. That missed our pass mark, since it often mistook the change from one guest to another. As it's run here, 30 levels of 3d metals were 0.18 eV from measured ones on average, or 21% of their mean depth. Any that it didn't find in the gap (5) count as at its edge. The tests of the method as it's run here weren't blind: the calculation, and our rules for which values count, were refined after results on those cases had been seen, though nothing was fitted to them."}, "values": {"host_band_gap_eV": 3.06, "stable_charges": [1, 0], "further_charges_may_be_stable": true, "transition_levels": [{"charges": "+1/0", "rests_on": "a hydrogen-like model with r²SCAN's band mass", "above_valence_band_eV": 3.03, "below_conduction_band_eV": 0.03, "kind": "shallow donor"}]}}, "DD-RSH-CAM": {"method": {"name": "DD-RSH-CAM supercell at one k-point, with the atoms relaxed from where r²SCAN left them after a search in PBEsol, and corrected for its size, with r²SCAN's changes of energy in a larger supercell of 175 atoms", "program": "Our DFT code, after the semilocal runs in VASP 6.6.1, with our own scripts for the search, the relaxations and the size correction", "known_error": "As it's run here, against 42 measured levels of 3d metals on a site (19 in Si or Ge), this method was 0.23 eV off on average, or 19% of the gap (89% at worst), where guessing mid-gap is 24% off. Any that it didn't find in the gap (7) count as at its edge. That missed our pass mark, since it often mistook the change from one guest to another. It gave no value for 3 more. As it's run here, 27 levels of 3d metals were 0.44 eV from measured ones on average, or 51% of their mean depth. We count that as a miss. Any that it didn't find in the gap (7) count as at its edge. It gave no value for 3 more, which may be the harder ones. The tests of the method as it's run here weren't blind: the calculation, and our rules for which values count, were refined after results on those cases had been seen, though nothing was fitted to them."}, "values": {"host_band_gap_eV": 4.49, "stable_charges": [1, 0], "further_charges_may_be_stable": true, "transition_levels": [{"charges": "+1/0", "above_valence_band_eV": 3.89, "below_conduction_band_eV": 0.6}], "capture_of_a_carrier": {"charge_before": 0, "captures": "hole", "zero_phonon_line_eV": 3.89, "relaxation_energy_eV": 1.22, "mean_phonon_energy_meV": 67, "huang_rhys_factor": 18.2, "classical_barrier_to_nonradiative_capture_eV": 1.45, "emission_peak_if_radiative_eV": 2.66, "emission_width_at_300_K_eV": 0.73}}}}, "agreement": "The functionals r²SCAN, HSE06 and DD-RSH-CAM agree that this defect can turn positive (a donor level), and that it is stable at a charge of +1 and 0. A level counts here however deep it is, and needn't dope the crystal. Further charges may be stable in each. The one level that can be compared is (+1/0): r²SCAN, HSE06 and DD-RSH-CAM put it 93%, 99% and 87% of the way up their gaps, and differ by 12% of the gap. In HSE06 it is taken as shallow, with a hydrogen-like model's depth. These results aren't independent: the hybrids start from r²SCAN's structures and spins, or from each other's, and try no other charge, and r²SCAN takes HSE06's band edges.", "formation_energy_from_the_elements_in_mid_gap": {"about": "The guest comes from its element at 0 K, and any atom that it replaces returns to its own, so no compound limits their chemical potentials. The Fermi level is in the middle of HSE06's gap, and each method has its own lowest charge there. The elements have r²SCAN's structures and magnetic orders in each method, but for weak moments and moves worth under 0.05 eV, and any change that r²SCAN found in a larger supercell is added in each. Unless it's noted otherwise, the r²SCAN and rev-vdW-DF2 values are VASP's, shifted by our DFT code's difference from it on single points in r²SCAN. The HSE06 value comes from the same code and supercells as its levels, with no dispersion forces. The rev-vdW-DF2 value comes from single points in VASP on r²SCAN's structures and spins, at each charge within 0.5 eV of the lowest in r²SCAN. HSE06's and rev-vdW-DF2's formation energies haven't been checked against measurements. HSE06's value rests on elemental Ti, and a hybrid is poorly suited to a metal with partly filled d bands.", "r²SCAN": {"program": "VASP, shifted towards our DFT code", "charge": 1, "energy_eV": -4.61}, "HSE06": {"program": "our DFT code", "charge": 1, "energy_eV": -4.89, "by_charge_with_fermi_level_at_valence_band_top_eV": {"+1": -6.42}}, "rev-vdW-DF2": {"program": "VASP, shifted towards our DFT code", "charge": 1, "energy_eV": -4.72}, "agreement": {"on_the_sign": "they agree", "spread_eV": 0.28, "spread_as_percent_of_the_mean_size": 6}}, "explaining_quantities": {"about": "These are for the first supercell, and the charges that came out stable, except those whose energy is only an estimate. Each functional relaxes from the last one's structure, and stops once it's predicted to gain under 8 meV more (16 in r²SCAN, after its first step), so distances may be a few hundredths of an Å off its own minimum, or still the last one's. One k-point can split bonds that should be equal, by as much as 6% for a soft centre in a narrow gap, and so a splitting of that size doesn't show a real distortion. A guest's move off its site may be false too. Orbitals are Kohn–Sham ones at the supercell's one k-point, which misses the band edges, and count from that functional's own valence-band top with no correction for the cell's charge, so they aren't transition levels. The nearest atoms needn't all be bonded.", "host_band_edges_on_r²SCAN's_structure_with_the_mean_potentials_aligned": {"r²SCAN": {"valence_band_top_eV": 0.0, "conduction_band_bottom_eV": 1.76}, "HSE06": {"valence_band_top_eV": -0.96, "conduction_band_bottom_eV": 2.07}}, "host_static_permittivity_in_r²SCAN_principal_values": [9.4, 9.4, 13.0], "r²SCAN": {"moments_and_shares": "within VASP's atomic spheres", "nearest_atoms_of_the_replaced_atom_Å": {"O": [2.18, 2.19, 2.19, 2.19, 2.19, 2.19]}, "by_charge": {"+1": {"nearest_atoms_Å": {"O": [1.97, 1.97, 1.97, 2.05, 2.06, 2.08]}, "guest_off_its_site_Å": 0.07, "largest_move_of_a_host_atom_Å": 0.2, "the_cell's_moment_μB": 0, "highest_filled_orbital": {"eV": -0.14, "percent_on_the_guest": 0}, "lowest_empty_orbital": {"eV": 2.61, "percent_on_the_guest": 64}}, "0": {"nearest_atoms_Å": {"O": [2.07, 2.07, 2.09, 2.09, 2.09, 2.11]}, "guest_off_its_site_Å": 0.01, "largest_move_of_a_host_atom_Å": 0.11, "percent_of_the_trapped_carrier_on_the_guest": 89}}}, "HSE06": {"moments_and_shares": "Hirshfeld's and Voronoi's, in our DFT code", "nearest_atoms_of_the_replaced_atom_Å": {"O": [2.18, 2.18, 2.18, 2.18, 2.19, 2.19]}, "by_charge": {"+1": {"nearest_atoms_Å": {"O": [1.96, 1.96, 1.96, 2.05, 2.05, 2.07]}, "guest_off_its_site_Å": 0.07, "largest_move_of_a_host_atom_Å": 0.21, "the_cell's_moment_μB": 0, "highest_filled_orbital": {"eV": -0.15, "percent_on_the_guest": 0}, "lowest_empty_orbital": {"eV": 4.01, "percent_on_the_guest": 6}}}}, "DD-RSH-CAM": {"moments_and_shares": "Hirshfeld's and Voronoi's, in our DFT code", "nearest_atoms_of_the_replaced_atom_Å": {"O": [2.18, 2.18, 2.18, 2.18, 2.19, 2.19]}, "by_charge": {"+1": {"nearest_atoms_Å": {"O": [1.95, 1.95, 1.95, 2.04, 2.04, 2.06]}, "guest_off_its_site_Å": 0.06, "largest_move_of_a_host_atom_Å": 0.22, "the_cell's_moment_μB": 0, "highest_filled_orbital": {"eV": -0.11, "percent_on_the_guest": 0}, "lowest_empty_orbital": {"eV": 5.5, "percent_on_the_guest": 2}}, "0": {"nearest_atoms_Å": {"O": [2.1, 2.1, 2.11, 2.11, 2.11, 2.13]}, "guest_off_its_site_Å": 0.01, "largest_move_of_a_host_atom_Å": 0.09, "the_cell's_moment_μB": 1, "moment_on_the_guest_μB": 0.91, "highest_filled_orbital": {"eV": 1.86, "percent_on_the_guest": 79}, "lowest_empty_orbital": {"eV": 5.58, "percent_on_the_guest": 0}}}}}, "structure": {"host": {"relaxed_in": "r²SCAN", "relaxed_by": "our DFT code", "cell": {"a": 3.311, "c": 25.765}, "sites": [["Zn", "3a", 0, 0, 0], ["In", "3a", 0, 0, 0.2157], ["Ga", "3a", 0, 0, 0.4317], ["O", "3a", 0, 0, 0.0977], ["O", "3a", 0, 0, 0.3553], ["O", "3a", 0, 0, 0.5074], ["O", "3a", 0, 0, 0.9235]], "starting_structure": "a calculated one from the Materials Project"}, "defect_in_r²SCAN": {"supercell_vectors_Å": [[-4.966, -8.601, 0.0], [4.966, -8.601, 0.0], [-1.655, -4.779, 8.588]], "the_16_nearest_atoms_from_the_guest_by_charge_Å": {"+1": [["O", 1.5, 0.85, 0.96], ["O", 0.02, -1.72, 0.96], ["O", -1.49, 0.86, 0.97], ["O", 0.0, 1.73, -1.11], ["O", -1.5, -0.87, -1.11], ["O", 1.52, -0.88, -1.12], ["O", 0.01, -0.01, -3.24], ["In", -1.64, 2.86, -0.1], ["In", -3.3, -0.01, -0.1], ["In", -1.65, -2.86, -0.09], ["In", 1.65, 2.86, -0.09], ["In", 1.67, -2.86, -0.11], ["In", 3.31, -0.02, -0.11], ["Zn", 1.65, 0.93, 2.96], ["Zn", 0.02, -1.9, 2.95], ["Zn", -1.63, 0.94, 2.98]], "0": [["O", 0.0, -1.81, 1.01], ["O", 1.57, 0.9, 1.01], ["O", -1.58, 0.91, 1.02], ["O", 0.0, 1.8, -1.07], ["O", -1.56, -0.9, -1.07], ["O", 1.57, -0.91, -1.07], ["O", 0.01, 0.0, -3.15], ["In", -1.65, 2.85, -0.03], ["In", -3.29, 0.0, -0.03], ["In", 1.65, 2.85, -0.02], ["In", -1.65, -2.85, -0.02], ["In", 1.65, -2.85, -0.03], ["In", 3.3, 0.0, -0.03], ["Zn", 1.64, 0.95, 2.98], ["Zn", 0.0, -1.9, 2.98], ["Zn", -1.64, 0.94, 2.99]]}}}, "notes": {"on all the methods": ["Charges from +1 to −1 were calculated, in a supercell of 63 atoms whose images lie 9.9 Å apart. There, at one mean-value k-point, away from Γ, VASP relaxed 16 defect structures with PBEsol, and then, with r²SCAN, the best at each charge that the defect held. A relaxation stops, often at its first step in the second functional, once it is predicted to gain under 4 meV more in the first or 8 meV in the second (16 after its first step), and that gain is counted. One that runs out of steps may have up to 50 meV left. The size correction (after Kumagai and Oba) uses a static permittivity of 9.4 to 13.0 by axis. Of the structures in PBEsol, 4 began from random distortions, at a charge of +1. Where PBEsol left other forms near the best there, the lowest few were relaxed in r²SCAN too. That stage found no clearly lower state that is counted.", "Only the nearest neighbours are listed, so longer bonds may be left out.", "Every value leaves out spin–orbit coupling, which in r²SCAN narrows the host's gap by 0.02 eV (1%).", "The host was relaxed with its symmetry kept. On a coarser k-mesh that both codes took, VASP's gap with the supercell's PAW files differs from our DFT code's in HSE06 by −0.051 eV (−1.7%), and in DD-RSH-CAM by −0.065 eV (−1.5%). The conduction-band bottom is set by our DFT code's gap, so depths below it from VASP's cells would change by as much against VASP's own.", "DD-RSH-CAM's share of exact exchange comes from the electronic permittivity in r²SCAN, and wasn't made self-consistent. Fitted to the screening in the random-phase approximation on r²SCAN's bands, its inverse range is 1.45 Å⁻¹.", "The search can still miss a lower structure. In 91 settled defects of a random sample, twelve further random starting structures at each charge that they held lowered the least energy at some Fermi level by over 0.1 eV in 11, in r²SCAN's first supercell. The median of those falls was 0.4 eV (17% of the gap), and the largest 1.9 eV. Counting unstable charges too, 27 of 424 states fell by over 0.1 eV. This record's values include no such further random structures.", "To scale any error here, 0.1 eV is 3.3% of this crystal's gap in HSE06. The tests and other runs of ours that the methods' notes cite mostly used earlier builds of the programs."], "on r²SCAN": ["Aligned by the mean electrostatic potential, HSE06's valence-band top lies 0.96 eV below r²SCAN's, and its conduction-band bottom 0.32 eV above r²SCAN's, whose gap is 1.76 eV with the supercell's settings. Unless it is said below, a deep level stays put while those edges move, so its depth changes by that edge's shift.", "With r²SCAN, VASP also relaxed the states that are stable or nearly so in a larger supercell, of 175 atoms whose images lie 12.8 Å apart, and corrected them likewise. That changed their energies by −0.04 eV at +1 and −0.01 eV at 0 with the electron trapped. The results include those changes, while the structures and the relaxation that follows a capture are the first cell's. Any other charge takes the change of the nearest one that was repeated without a trapped carrier. Counting from the valence-band top, the first cell alone gave (+1/0) at 2.79 eV.", "At the level (+1/0) the electron is localised on a single Ti (one with 6 O neighbours). Its energy is taken from the orbital that it fills, in the distorted cell with that orbital empty, since r²SCAN would spread it out, and moves with the conduction-band bottom from r²SCAN to HSE06. It isn't known whether the defect can turn negative, since no starting structure put a second electron into the first one's distortion.", "At a charge of +1, it has 6 O at 1.97 to 2.08 Å, where In had 6 O at 2.19 Å. At a charge of 0 the defect has the localised electron. 89% of its orbital is on one Ti. The Ti's 6 bonds to O, of 1.97 to 2.08 Å, lengthen by between 0.03 and 0.11 Å.", "These energies put the crystal 22 meV per atom above its competing phases of other formulas, which is within the functional's error, so it is taken as level with them, which narrows the chemical potentials' range or fixes them.", "At a charge of 0 the defect can capture a hole from the valence-band top, which frees 2.82 eV. The atoms then move, by 1.3 amu^½ Å in mass-weighted distance, and give 0.75 eV to phonons, so the emission peaks at 2.07 eV. Of that relaxation, 0.33 eV is the correction for the cell's size, mostly for the ions' polarisation beyond it. The motion and its forces are only those within the cell. By the forces that set off that motion, the phonons' mean energy is 64 meV, and so the Huang–Rhys factor is 12. That makes the band 0.52 eV wide at half its height in the cold, and 0.56 eV at 300 K. The two states' parabolas cross 1.4 eV up, which is the classical barrier to capture without light. Any error in HSE06's gap passes into these energies. Stiff modes rule the phonons' mean energy, so the Huang–Rhys factor is a lower bound. This isn't the light of a transition within Ti's own d or f shells, which wasn't calculated. The hole is taken from its band's edge, though by this method it first traps itself in this crystal, by perhaps 0.25 eV, which would lower the zero-phonon line by as much. In our tests of an earlier version of this method in GaN, emission peaks were 0.15 to 0.9 eV too low, or 4 to 26% of its gap.", "Where Ti has a partly filled d or f shell, its levels are less sure, since r²SCAN misplaces such a shell. At a charge of −1 the extra electrons spread widely from each of the search's usual starting structures that settled in PBEsol, whose conduction band lies too low. So four distorted starting structures were relaxed again at a k-point where that band lies 1.12 eV higher. None gave a settled structure with those electrons localised in the gap. A DX centre isn't ruled out.", "O₂ is taken as no richer than at 1000 K and 1 bar, and all else is at 0 K. With the Fermi level less than 2.22 eV above the valence-band top its energy is below zero, so it would form until it had pushed the Fermi level back.", "HSE06 often makes so wide a gap too narrow, by a few tenths of an eV or, in the widest, by over 2 eV, so levels may lie further from one edge or both than is given, and one just inside the true gap may be missed. The edges' error also passes into the formation energies of charged states, and of those with a shallow or localised carrier.", "The chemical potentials rest on energies at 0 K in r²SCAN, by our DFT code, of the elements, the host and any competing phases, each relaxed within its symmetry and searched for lower magnetic states in small cells. Those phases were picked from lists of known and predicted crystals by earlier calculations and learned potentials' estimates, so one may have been missed. Unmeasured cells that seem to be only the host with a little of the guest weren't counted.", "The potentials depend on a compound of which our lists have no measured structure. If it isn't really so stable, the defect would usually cost less."], "on HSE06": ["Our DFT code then relaxed the perfect cell and two of the defect's structures in HSE06, on the same lattice. The perfect cell's atoms moved by up to 0.01 Å, which gained 0.02 eV, and the defect's structures were given the same moves beforehand. The valence-band top and the gap of 3.06 eV are HSE06's by our DFT code for the crystal's own cell, whose atoms were relaxed likewise, but on a k-mesh and with its symmetry kept. That widened the gap by 0.03 eV.", "At each structure's end our DFT code searched for a lower electronic state, with the net spin free. The atoms were held in that search, so it can miss a state that is lower only once they have moved. For the states that count it found none more than 0.03 eV lower.", "With r²SCAN, VASP also relaxed the states that are stable or nearly so in a larger supercell, of 175 atoms whose images lie 12.8 Å apart, and corrected them likewise. That changed their energies by −0.04 eV at +1 and −0.01 eV at 0. HSE06 wasn't run in that cell, and its energies at those charges are given the same changes. Any other charge takes the change of the nearest one that was repeated without a trapped carrier. Where its own electron is spread and not trapped, that state takes the change of the one without it.", "As the Fermi level rises through the gap, the defect's charge goes from +1 to 0. (+1/0) is shallow: no deeper state of its electron was found, and a hydrogen-like model with a calculated band mass of 0.23 free-electron masses binds it by roughly 0.029 eV. No negative state was found to be stable in the gap (but no starting structure put a second electron into the first one's distortion).", "Counting from the valence-band top, the study from r²SCAN's energies, in HSE06's gap of 3.03 eV on r²SCAN's structure, has (+1/0) at 2.82 eV. That study's energy at a charge of 0 isn't plain r²SCAN's, whose self-interaction tends to spread a carrier. The trapped electron's energy is taken from its orbital, as calculated in the same structure without that carrier.", "At a charge of +1, it has 6 O at 1.96 to 2.07 Å, where In had 6 O at 2.18 Å.", "The defect's own relaxation in HSE06 gained 0.02 eV at +1 and 0.02 eV at 0.", "Where Ti has a partly filled d or f shell, its levels are less sure, since its starting structures and spins come from semilocal functionals, and a hybrid too can misplace such a shell. At a charge of −1 the extra electrons spread widely from each of the search's usual starting structures that settled in PBEsol, whose conduction band lies too low. So four distorted starting structures were relaxed again at a k-point where that band lies 1.12 eV higher. None gave a settled structure with those electrons localised in the gap. A DX centre isn't ruled out.", "A shallow level's depth isn't the hybrid's own, since the model takes the mass and permittivity that the study in r²SCAN used. HSE06 often makes so wide a gap too narrow, by a few tenths of an eV or, in the widest, by over 2 eV, so levels may lie further from one edge or both than is given, and one just inside the true gap may be missed."], "on DD-RSH-CAM": ["Our DFT code then relaxed the perfect cell and two of the defect's structures in DD-RSH-CAM, on the same lattice. The perfect cell's atoms moved by up to 0.02 Å, which gained 0.06 eV, and the defect's structures were given the same moves beforehand. The valence-band top and the gap of 4.49 eV are DD-RSH-CAM's by our DFT code for the crystal's own cell, whose atoms were relaxed likewise, but on a k-mesh and with its symmetry kept. That widened the gap by 0.06 eV. DD-RSH-CAM's share of exact exchange falls from 100% at short range to 24% at long range, which is the inverse of the crystal's electronic permittivity, and is half way between at 0.3 Å.", "At each structure's end our DFT code searched for a lower electronic state, with the net spin free. The atoms were held in that search, so it can miss a state that is lower only once they have moved. For the states that count it found none more than 0.03 eV lower.", "With r²SCAN, VASP also relaxed the states that are stable or nearly so in a larger supercell, of 175 atoms whose images lie 12.8 Å apart, and corrected them likewise. That changed their energies by −0.04 eV at +1 and −0.01 eV at 0. DD-RSH-CAM wasn't run in that cell, and its energies at those charges are given the same changes. Any other charge takes the change of the nearest one that was repeated without a trapped carrier. Where its own electron is spread and not trapped, that state takes the change of the one without it.", "As the Fermi level rises through the gap, the defect's charge goes from +1 to 0. (+1/0) lies 3.89 eV above the valence-band top and 0.60 eV below the conduction-band bottom. No negative state was found to be stable in the gap (but no starting structure put a second electron into the first one's distortion).", "Counting from the valence-band top, the study from r²SCAN's energies, in HSE06's gap of 3.0 eV, has (+1/0) at 2.82 eV. That puts (+1/0) 0.20 eV below HSE06's conduction-band bottom. That study's energy at a charge of 0 isn't plain r²SCAN's, whose self-interaction tends to spread a carrier. The trapped electron's energy is taken from its orbital, as calculated in the same structure without that carrier.", "At a charge of +1, it has 6 O at 1.95 to 2.06 Å, where In had 6 O at 2.18 Å. At a charge of 0, with one unpaired electron and 91% of the atoms' spin on one Ti, it has 6 O at 2.10 to 2.13 Å, where In had 6 O at 2.18 Å.", "The defect's own relaxation in DD-RSH-CAM gained 0.02 eV at +1 and 0.03 eV at 0.", "At a charge of 0 the defect can capture a hole from the valence-band top, which frees 3.89 eV. The atoms then move, by 1.5 amu^½ Å in mass-weighted distance, and give 1.22 eV to phonons, so the emission peaks at 2.66 eV. Of that relaxation, 0.36 eV is the correction for the cell's size, mostly for the ions' polarisation beyond it. The motion and its forces are only those within the cell. By the forces that set off that motion, the phonons' mean energy is 67 meV, and so the Huang–Rhys factor is 18. That makes the band 0.68 eV wide at half its height in the cold, and 0.73 eV at 300 K. The two states' parabolas cross 1.5 eV up, which is the classical barrier to capture without light. Any error in DD-RSH-CAM's gap passes into these energies. Stiff modes rule the phonons' mean energy, so the Huang–Rhys factor is a lower bound. This isn't the light of a transition within Ti's own d or f shells, which wasn't calculated. This hybrid's light, as it's calculated here, wasn't checked against measurement.", "Where Ti has a partly filled d or f shell, its levels are less sure, since its starting structures and spins come from semilocal functionals, and a hybrid too can misplace such a shell. At a charge of −1 the extra electrons spread widely from each of the search's usual starting structures that settled in PBEsol, whose conduction band lies too low. So four distorted starting structures were relaxed again at a k-point where that band lies 1.12 eV higher. None gave a settled structure with those electrons localised in the gap. A DX centre isn't ruled out.", "In our tests on oxides of Zn, Cd or main-group metals, DD-RSH-CAM's gap was usually wider than the measured one, in nine of them by 0.7 eV on average. So this gap may be too wide, and levels may lie nearer one edge or both than is given."]}, "run_times": ["HSE06 single point, with a search for lower states, in our DFT code (63 atoms): 171 s on 8 vCPUs (AMD EPYC).", "HSE06 relaxation, with a search for lower states, in our DFT code (63 atoms): 124 s on 8 vCPUs (AMD EPYC).", "HSE06 band edges of the host in our DFT code (7 atoms): 11 s on 16 vCPUs (AMD EPYC).", "HSE06 relaxation of the host's own cell in our DFT code (7 atoms): 36 s on 8 vCPUs (AMD EPYC).", "HSE06 band edges of the host in our DFT code (7 atoms): 19 s on 8 vCPUs (AMD EPYC).", "HSE06 relaxation, with a search for lower states, in our DFT code (63 atoms): 20 s on one H100.", "HSE06 relaxation, with a search for lower states, in our DFT code (63 atoms): 40 s on one H200.", "DD-RSH-CAM single point, with a search for lower states, in our DFT code (63 atoms): 296 s on 8 vCPUs (AMD EPYC).", "DD-RSH-CAM relaxation, with a search for lower states, in our DFT code (63 atoms): 214 s on 8 vCPUs (AMD EPYC).", "DD-RSH-CAM band edges of the host in our DFT code (7 atoms): 19 s on 16 vCPUs (AMD EPYC).", "DD-RSH-CAM relaxation of the host's own cell in our DFT code (7 atoms): 60 s on 8 vCPUs (AMD EPYC).", "DD-RSH-CAM band edges of the host in our DFT code (7 atoms): 63 s on 8 vCPUs (Intel Xeon).", "DD-RSH-CAM relaxation, with a search for lower states, in our DFT code, 2 runs (63 atoms): 25 to 41 s each on one H200.", "DD-RSH-CAM single point, with a search for lower states, in our DFT code (63 atoms): 17 s on one H200.", "HSE06 single point of a reference in our DFT code, 2 runs (1 to 2 atoms): 26 to 37 s each on 8 vCPUs (AMD EPYC).", "r²SCAN single point, with a search for lower states, in our DFT code, 3 runs (63 atoms): 30 to 52 s each on 8 vCPUs (AMD EPYC).", "r²SCAN single point of a reference in our DFT code, 2 runs (1 to 2 atoms): 4 to 6 s each on 8 vCPUs (AMD EPYC)."]}